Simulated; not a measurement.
{"formula": "CsRb4CuSb2", "space_group": "R-3m", "property": "Bader charges", "method": {"name": "r²SCAN+rVV10, with Bader's analysis of the density", "program": "our DFT code", "known_error": "In our tests on over 100 crystals, our DFT code's and VASP's mean charges of an element differed by 0.01 e in the median, and by about 0.3 e at most, in perchlorates, where our DFT code's match a calculation with all the electrons."}, "notes": ["A Bader charge is not an oxidation state: in a salt it's usually smaller, and in an alloy it also counts how the atoms share the space.", "Our own script averages the atoms' charges, and gives any maximum of the density on a bond between two like atoms of a non-metal or metalloid to those atoms.", "The values leave out spin–orbit coupling.", "The remaining notes are on the crystal's structure and ground state.", "The gap in r²SCAN+rVV10 is typically 20 to 30% too narrow, by our tests."], "values": {"mean_charges_e": {"Cs": 0.66, "Rb": 0.7, "Cu": -0.37, "Sb": -1.55}, "mean_basin_volumes_Å3": {"Cs": 40.5, "Rb": 31.4, "Cu": 27.6, "Sb": 60.9}}, "structure": {"cell": {"a": 6.162, "c": 28.793}, "sites": [["Cs", "3a", 0, 0, 0], ["Rb", "6c", 0, 0, 0.14], ["Rb", "6c", 0, 0, 0.2834], ["Cu", "3b", 0, 0, 0.5], ["Sb", "6c", 0, 0, 0.4141]], "relaxed_in": "r²SCAN+rVV10", "starting_structure": "a calculated one from the Open Quantum Materials Database"}, "ground_state": {"method": "r²SCAN+rVV10", "program": "our DFT code", "energy_above_hull_meV_per_atom": 5, "magnetic_order": "none"}, "run_times": {"this_property": ["Our DFT code, r²SCAN+rVV10 single point with Bader charges (8 atoms, 196 k-points): 45 s on 4 vCPUs (Intel Xeon)."]}}